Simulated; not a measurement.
{"formula": "NaAgReCl6", "space_group": "P-31c", "property": "band gap", "method": {"name": "HSE06, without phonons or spin–orbit coupling", "program": "dft", "known_error": "In our one test on a magnet of a 4d or 5d metal HSE06's gap was about 2 eV wider than the measured one, and in 44 magnetic insulators of 3d metals it missed by 0.7 eV on average."}, "notes": ["Whether the gap is direct is judged in the zone of the magnetic cell, which is twice as large as the crystal's primitive cell and folds its bands.", "Excitations within a partly filled d shell can absorb light far below this gap.", "Spin–orbit coupling, which is left out, may change this gap.", "The remaining notes are on the crystal's structure and ground state.", "The magnetic orders were compared without spin–orbit coupling, which is strong on Re, and can change which is lowest.", "r²SCAN+rVV10 can choose the wrong magnetic order, or give one to a crystal that really has none."], "caution": "The crystal's structure or ground state is in some doubt; see the notes after the results.", "values": {"band_gap_eV": 2.75, "gap_type": "indirect", "least_direct_gap_eV": 2.79, "band_gap_with_spin_orbit_eV": null}, "structure": {"cell": {"a": 6.547, "c": 11.329}, "sites": [["Na", "2c", "1/3", "2/3", 0.25], ["Ag", "2b", 0, 0, 0], ["Re", "2d", "2/3", "1/3", 0.25], ["Cl", "12i", 0.0398, 0.3716, 0.6284]], "relaxed_in": "r²SCAN+rVV10", "starting_structure": "a calculated one from the Alexandria database"}, "ground_state": {"method": "r²SCAN+rVV10", "program": "dft", "energy_above_hull_meV_per_atom": 22, "band_gap_eV": 1.67, "band_gap_with_spin_orbit_eV": 1.47, "magnetic_order": "antiferromagnetic"}, "notes_on_the_results": {"notes": ["HSE06 with spin–orbit coupling isn't set up here for magnets. The change that the coupling makes in r²SCAN+rVV10 would leave a gap of 2.55 eV, but what it does to this partly filled shell there needn't hold in HSE06.", "The remaining notes are on the crystal's structure and ground state.", "The ground state's band edges weren't searched for again with spin–orbit coupling, so its gap with that may be too wide."]}, "run_times": {"this_property": ["HSE06 single point with band energies (36 atoms, 8 k-points, bands at 7 k-points, spin-polarised): 2.8 min on 32 vCPUs (Intel Xeon)."]}}